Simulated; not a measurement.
{"formula": "Ca2MgTeO6", "space_group": "C2/m", "property": "infrared spectrum", "method": {"name": "r²SCAN, from the harmonic vibrations at Γ and the Born charges", "program": "dft", "known_error": "In our tests of r²SCAN on 200 measured infrared and Raman lines of 41 crystals, half of the frequencies were within 1.6% and nine in ten within 7%, soft ones worst, but no intensity was compared with a measurement."}, "notes": ["By symmetry, the optical modes are 7Ag + 5Bg, seen in Raman spectra alone; and 6Au + 9Bu, seen in infrared spectra alone.", "Only a few kinds of bond are examined in naming a mode's motion, so it may also stretch others.", "The lines are at their harmonic, transverse frequencies. Stability away from Γ wasn't calculated. Intensities are areas, averaged over directions and for a mole of the formula as it's written. A relative one has the largest as 100, and is null where symmetry forbids the line. Brackets give the direction of the field that is absorbed. Only the main shares of the kinetic energy are given.", "The values leave out spin–orbit coupling.", "The remaining notes are on the crystal's structure and ground state.", "The gap in r²SCAN is typically 20 to 30% too narrow, by our tests."], "caution": "Some of these results are doubtful; see the notes after them.", "values": {"infrared_active_lines": 15, "strongest_line_cm-1": 682, "its_intensity_km_per_mol": 747, "total_intensity_km_per_mol": 6577, "highest_polar_longitudinal_frequency_cm-1": 794, "lines": [{"frequency_cm-1": 84, "symmetry": "Bg", "relative_intensity": null, "raman_active": true, "kinetic_energy": "O 90%"}, {"frequency_cm-1": 109, "symmetry": "Bg", "relative_intensity": null, "raman_active": true, "kinetic_energy": "O 73%, Ca 27%"}, {"frequency_cm-1": 121, "symmetry": "Au (∥ b)", "relative_intensity": 74, "raman_active": false, "kinetic_energy": "Ca 56%, O 38%"}, {"frequency_cm-1": 198, "symmetry": "Bu (⊥ b)", "relative_intensity": 67, "raman_active": false, "kinetic_energy": "Ca 74%"}, {"frequency_cm-1": 204, "symmetry": "Ag", "relative_intensity": null, "raman_active": true, "kinetic_energy": "Ca 99%"}, {"frequency_cm-1": 208, "symmetry": "Bg", "relative_intensity": null, "raman_active": true, "kinetic_energy": "Ca 62%, O 38%"}, {"frequency_cm-1": 225, "symmetry": "Ag", "relative_intensity": null, "raman_active": true, "kinetic_energy": "Ca 78%, O 22%"}, {"frequency_cm-1": 240, "symmetry": "Bu (⊥ b)", "relative_intensity": 45, "raman_active": false, "kinetic_energy": "Ca 72%, Te 18%"}, {"frequency_cm-1": 265, "symmetry": "Au (∥ b)", "relative_intensity": 5, "raman_active": false, "kinetic_energy": "O 75%, Ca 18%"}, {"frequency_cm-1": 293, "symmetry": "Ag", "relative_intensity": null, "raman_active": true, "kinetic_energy": "O 77%, Ca 23%"}, {"frequency_cm-1": 306, "symmetry": "Au (∥ b)", "relative_intensity": 7, "raman_active": false, "kinetic_energy": "O 95%"}, {"frequency_cm-1": 307, "symmetry": "Bu (⊥ b)", "relative_intensity": 73, "raman_active": false, "kinetic_energy": "Mg 77%, O 19%"}, {"frequency_cm-1": 335, "symmetry": "Au (∥ b)", "relative_intensity": 92, "raman_active": false, "kinetic_energy": "O 47%, Mg 46%"}, {"frequency_cm-1": 339, "symmetry": "Bu (⊥ b)", "relative_intensity": 63, "raman_active": false, "kinetic_energy": "Mg 50%, O 39%"}, {"frequency_cm-1": 375, "symmetry": "Bu (⊥ b)", "relative_intensity": 3, "raman_active": false, "kinetic_energy": "O 65%, Mg 25%"}, {"frequency_cm-1": 387, "symmetry": "Au (∥ b)", "relative_intensity": 13, "raman_active": false, "kinetic_energy": "Mg 40%, Te 35%, O 25%"}, {"frequency_cm-1": 396, "symmetry": "Bu (⊥ b)", "relative_intensity": 89, "raman_active": false, "kinetic_energy": "O 52%, Te 29%, Mg 20%"}, {"frequency_cm-1": 425, "symmetry": "Bu (⊥ b)", "relative_intensity": 88, "raman_active": false, "kinetic_energy": "O 60%, Te 26%"}, {"frequency_cm-1": 430, "symmetry": "Bg", "relative_intensity": null, "raman_active": true, "kinetic_energy": "O 99%"}, {"frequency_cm-1": 446, "symmetry": "Ag", "relative_intensity": null, "raman_active": true, "kinetic_energy": "O 100%"}, {"frequency_cm-1": 474, "symmetry": "Ag", "relative_intensity": null, "raman_active": true, "kinetic_energy": "O 100%"}, {"frequency_cm-1": 605, "symmetry": "Ag", "relative_intensity": null, "raman_active": true, "kinetic_energy": "O 100%", "motion": "stretches Te–O"}, {"frequency_cm-1": 613, "symmetry": "Bg", "relative_intensity": null, "raman_active": true, "kinetic_energy": "O 100%", "motion": "stretches Te–O"}, {"frequency_cm-1": 671, "symmetry": "Bu (⊥ b)", "relative_intensity": 83, "raman_active": false, "kinetic_energy": "O 91%", "motion": "stretches Te–O"}, {"frequency_cm-1": 682, "symmetry": "Au (∥ b)", "relative_intensity": 100, "raman_active": false, "kinetic_energy": "O 90%", "motion": "stretches Te–O"}, {"frequency_cm-1": 712, "symmetry": "Bu (⊥ b)", "relative_intensity": 77, "raman_active": false, "kinetic_energy": "O 92%", "motion": "stretches Te–O"}, {"frequency_cm-1": 765, "symmetry": "Ag", "relative_intensity": null, "raman_active": true, "kinetic_energy": "O 100%", "motion": "stretches Te–O"}]}, "structure": {"cell": {"a": 9.478, "b": 5.489, "c": 5.502, "beta": 125.11}, "sites": [["Ca", "4i", 0.249, 0, 0.7338], ["Mg", "2a", 0, 0, 0], ["Te", "2d", 0, 0.5, 0.5], ["O", "4i", 0.2618, 0, 0.1683], ["O", "8j", 0.0517, 0.2562, 0.3126]], "relaxed_in": "r²SCAN", "starting_structure": "a calculated one, made by putting other elements into a structure from the Materials Project or the Crystallography Open Database and relaxing it with the learned potential PET-OMat"}, "ground_state": {"method": "r²SCAN", "program": "dft", "energy_above_hull_meV_per_atom": 19, "magnetic_order": "none"}, "notes_on_the_results": {"notes": ["The second strongest line, at 335 cm⁻¹, is 92% as strong as the strongest, so a small error could make them change places.", "The Born charges, as means over directions and each element's atoms, are 2.46 for Ca, 2.37 for Mg, 4.65 for Te and −1.99 for O. A line's dipole needn't follow from the mean Born charges, since their principal values run from −2.55 to −1.61 for O.", "The remaining notes are on the crystal's structure and ground state.", "The crystal lies 19 meV per atom above another structure of this formula, one from Alexandria in space group P2_1/c."]}, "run_times": {"this_property": ["r²SCAN DFPT Γ-point phonons, permittivity and Born charges with their ground state (10 atoms, 72 k-points, further k-points of its own for the field's response): 12 s on 16 vCPUs (AMD EPYC)."]}}